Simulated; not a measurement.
{"formula": "BiVO4", "space_group": "I4_1/amd", "property": "shifts of the vibrations at Γ with pressure", "method": {"name": "harmonic modes at Γ, from force constants by perturbation theory in r²SCAN, in cells with 2% less and more volume, with the shape and atoms relaxed", "program": "The DFT code, with our own scripts for the modes and their slopes", "known_error": "In our tests on 14 insulators without moments, half of 62 measured slopes, all under 10 cm⁻¹ per GPa, were met within 0.4, and nine in ten within 1.1."}, "notes": ["A Grüneisen parameter is −d ln ν/d ln V, and a slope is that times the frequency over the bulk modulus, both at zero pressure and 0 K.", "In our tests, two codes' Grüneisen parameters differed by up to 0.15 for lines above 170 cm⁻¹, and mostly by up to 0.4 for those from 90 to 150, and none under 90 was compared. For a line near 90 cm⁻¹ that pressure softens fast, they were −5.9 and −4.4.", "Polar modes are taken at their transverse frequencies.", "The vibrations are calculated without spin–orbit coupling, which can shift them with such heavy atoms.", "The remaining notes are on the crystal's structure and ground state.", "With spin–orbit coupling a gap in r²SCAN is usually too narrow, so it needn't be nearer the real one than the gap without."], "values": {"highest_mode_slope_cm-1_per_GPa": 5.5, "highest_mode_gruneisen_parameter": 0.76, "least_gruneisen_parameter_of_modes_from_50_cm-1": -13.3, "modes": [{"frequency_cm-1": 65, "symmetry": "B1g", "allowed_in": "Raman", "gruneisen_parameter": 6.4, "slope_cm-1_per_GPa": 3.4, "kinetic_energy_and_motion": "Bi 99%"}, {"frequency_cm-1": 73, "symmetry": "Eg", "allowed_in": "Raman", "gruneisen_parameter": 6.2, "slope_cm-1_per_GPa": 3.8, "kinetic_energy_and_motion": "Bi 97%"}, {"frequency_cm-1": 74, "symmetry": "B1u", "allowed_in": "neither Raman nor infrared", "gruneisen_parameter": -13.3, "slope_cm-1_per_GPa": -8.1, "kinetic_energy_and_motion": "O 100%; turns VO₄ groups"}, {"frequency_cm-1": 81, "symmetry": "Eu", "allowed_in": "infrared", "gruneisen_parameter": 16.3, "slope_cm-1_per_GPa": 10.9, "kinetic_energy_and_motion": "O 41%, Bi 32%, V 27%; shifts VO₄ groups"}, {"frequency_cm-1": 121, "symmetry": "A2u", "allowed_in": "infrared", "gruneisen_parameter": 4.3, "slope_cm-1_per_GPa": 4.3, "kinetic_energy_and_motion": "O 55%, Bi 33%; shifts VO₄ groups"}, {"frequency_cm-1": 125, "symmetry": "Eg", "allowed_in": "Raman", "gruneisen_parameter": -0.5, "slope_cm-1_per_GPa": -0.5, "kinetic_energy_and_motion": "O 70%, V 30%; shifts VO₄ groups"}, {"frequency_cm-1": 157, "symmetry": "A2g", "allowed_in": "neither Raman nor infrared", "gruneisen_parameter": -1.8, "slope_cm-1_per_GPa": -2.4, "kinetic_energy_and_motion": "O 100%; turns VO₄ groups"}, {"frequency_cm-1": 190, "symmetry": "Eu", "allowed_in": "infrared", "gruneisen_parameter": 0.52, "slope_cm-1_per_GPa": 0.8, "kinetic_energy_and_motion": "O 92%; turns VO₄ groups"}, {"frequency_cm-1": 195, "symmetry": "B1g", "allowed_in": "Raman", "gruneisen_parameter": 1.26, "slope_cm-1_per_GPa": 2.0, "kinetic_energy_and_motion": "O 63%, V 37%; shifts VO₄ groups"}, {"frequency_cm-1": 202, "symmetry": "Eg", "allowed_in": "Raman", "gruneisen_parameter": 2.36, "slope_cm-1_per_GPa": 3.9, "kinetic_energy_and_motion": "O 73%, V 25%; turns VO₄ groups"}, {"frequency_cm-1": 255, "symmetry": "B2g", "allowed_in": "Raman", "gruneisen_parameter": -0.72, "slope_cm-1_per_GPa": -1.5, "kinetic_energy_and_motion": "O 100%; bends VO₄ groups"}, {"frequency_cm-1": 284, "symmetry": "Eu", "allowed_in": "infrared", "gruneisen_parameter": -0.66, "slope_cm-1_per_GPa": -1.5, "kinetic_energy_and_motion": "O 85%; bends VO₄ groups"}, {"frequency_cm-1": 325, "symmetry": "A1u", "allowed_in": "neither Raman nor infrared", "gruneisen_parameter": -0.03, "slope_cm-1_per_GPa": -0.1, "kinetic_energy_and_motion": "O 100%; bends VO₄ groups"}, {"frequency_cm-1": 352, "symmetry": "Eg", "allowed_in": "Raman", "gruneisen_parameter": 0.18, "slope_cm-1_per_GPa": 0.5, "kinetic_energy_and_motion": "O 92%; bends VO₄ groups"}, {"frequency_cm-1": 362, "symmetry": "A1g", "allowed_in": "Raman", "gruneisen_parameter": 0.45, "slope_cm-1_per_GPa": 1.4, "kinetic_energy_and_motion": "O 100%; bends VO₄ groups"}, {"frequency_cm-1": 408, "symmetry": "A2u", "allowed_in": "infrared", "gruneisen_parameter": 0.6, "slope_cm-1_per_GPa": 2.0, "kinetic_energy_and_motion": "O 67%, V 32%; bends VO₄ groups"}, {"frequency_cm-1": 414, "symmetry": "B2u", "allowed_in": "neither Raman nor infrared", "gruneisen_parameter": 0.45, "slope_cm-1_per_GPa": 1.5, "kinetic_energy_and_motion": "O 100%; bends VO₄ groups"}, {"frequency_cm-1": 434, "symmetry": "B1g", "allowed_in": "Raman", "gruneisen_parameter": 0.55, "slope_cm-1_per_GPa": 2.0, "kinetic_energy_and_motion": "O 70%, V 29%; bends VO₄ groups"}, {"frequency_cm-1": 744, "symmetry": "Eu", "allowed_in": "infrared", "gruneisen_parameter": 0.81, "slope_cm-1_per_GPa": 5.0, "kinetic_energy_and_motion": "O 63%, V 37%; stretches V–O antisymmetrically"}, {"frequency_cm-1": 756, "symmetry": "Eg", "allowed_in": "Raman", "gruneisen_parameter": 0.74, "slope_cm-1_per_GPa": 4.6, "kinetic_energy_and_motion": "O 62%, V 37%; stretches V–O antisymmetrically"}, {"frequency_cm-1": 767, "symmetry": "A2u", "allowed_in": "infrared", "gruneisen_parameter": 0.95, "slope_cm-1_per_GPa": 6.0, "kinetic_energy_and_motion": "O 59%, V 41%; stretches V–O antisymmetrically"}, {"frequency_cm-1": 794, "symmetry": "B1g", "allowed_in": "Raman", "gruneisen_parameter": 0.94, "slope_cm-1_per_GPa": 6.2, "kinetic_energy_and_motion": "O 66%, V 33%; stretches V–O antisymmetrically"}, {"frequency_cm-1": 863, "symmetry": "B2u", "allowed_in": "neither Raman nor infrared", "gruneisen_parameter": 0.78, "slope_cm-1_per_GPa": 5.6, "kinetic_energy_and_motion": "O 100%; stretches V–O symmetrically"}, {"frequency_cm-1": 877, "symmetry": "A1g", "allowed_in": "Raman", "gruneisen_parameter": 0.76, "slope_cm-1_per_GPa": 5.5, "kinetic_energy_and_motion": "O 100%; stretches V–O symmetrically"}], "bulk_modulus_GPa": 121, "percent_change_of_axes_for_1_percent_of_volume": {"a": 0.43, "c": 0.14}}, "measured": ["The measured highest Raman-active phonon that isn't an LO mode is 857 cm⁻¹, at room temperature, by Raman scattering, on a nanopowder (Pellicer-Porres et al., Physical Review B, 2018).", "A measured frequency includes anharmonicity, which a harmonic one leaves out, and a mode that the measurement doesn't see can lie higher.", "Measured on BiVO4 (C2/c): bulk modulus 150 GPa."], "structure": {"origin_choice": 2, "cell": {"a": 7.303, "c": 6.441}, "sites": [["Bi", "4a", 0, 0.75, 0.125], ["V", "4b", 0, 0.25, 0.375], ["O", "16h", 0, 0.0689, 0.2059]], "relaxed_in": "r²SCAN", "starting_structure": "a measured one from the Crystallography Open Database"}, "ground_state": {"method": "r²SCAN", "program": "dft", "energy_above_hull_meV_per_atom": 0, "magnetic_order": "none"}, "notes_on_the_results": {"notes": ["A separate calculation of its harmonic spectrum, by frozen waves, found no imaginary mode at its own wavevectors.", "The remaining notes are on the crystal's structure and ground state.", "Without spin–orbit coupling, a wide gap in r²SCAN of an oxide of Bi is typically within about 10% of the measured edge of absorption."]}, "run_times": {"this_property": ["r²SCAN relaxation in a fixed cell, 5 runs (12 atoms, 6×6×6 k-mesh): from 6 s (1 step) to 11 s (4 steps) on 16 vCPUs, summing to 47 s.", "r²SCAN DFPT Γ-point phonons with their ground state, 3 runs (12 atoms, 5×5×5 k-mesh): 17 to 23 s each on 16 vCPUs (AMD EPYC), summing to 62 s.", "Together these used 29 vCPU-minutes."]}}